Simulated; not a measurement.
{"formula": "LaPt4Zn", "space_group": "F-43m", "property": "relaxed structure and formation energy", "method": {"name": "r²SCAN", "program": "our DFT code", "known_error": "On alloys and other crystals with few anions or none in our tests, it missed measured formation enthalpies by 0.05 eV per atom and volumes by 1.5% on average. Its competing phases and elements may have used any of our builds. Put on one zero, their energies agreed within 0.13 meV per atom in nine of ten, but about one magnetic run in fifty ended in another state."}, "notes": ["A learned potential took the relaxation's first steps, and DFT finished it. No distortion of lower symmetry was looked for, except any that an order of spins or orbitals brings, so the crystal may be unstable against one.", "The values with spin–orbit coupling rest on a further run, with no atom moved. All the others leave it out. In our tests on six compounds, our DFT code and VASP differed by 0.01 eV per atom on average in the coupling's effect on the formation energy.", "The hull is built from a list of measured and predicted phases of these elements, in the same method. Most of those were relaxed by a learned potential and then loosely by DFT, which in a few left the potential's cell as it was.", "In our tests the cohesive energies of 22 transition metals missed by 0.4 eV per atom on average, and a compound carries its elements' errors in proportion.", "The states at the Fermi level are averaged over about 0.1 eV.", "The formation energy is relative to double hcp La, fcc Pt and hcp Zn."], "values": {"formation_energy_eV_per_atom": -0.832, "energy_above_hull_meV_per_atom": 81, "cohesive_energy_eV_per_atom": 5.52, "band_gap_eV": 0.0, "states_at_fermi_level_per_eV_per_atom": 0.35, "unenhanced_sommerfeld_coefficient_mJ_per_K2_per_mol_of_atoms": 0.81, "density_g_per_cm3": 14.82, "volume_Å3_per_atom": 18.39, "magnetic_order": "none", "formation_energy_with_spin_orbit_eV_per_atom": -0.799, "band_gap_with_spin_orbit_eV": 0.0, "states_at_fermi_level_with_spin_orbit_per_eV_per_atom": 0.39, "dimensions_of_bonding": 3, "is_polar": false, "nearest_neighbours_Å": {"Pt–Pt": 2.67, "Pt–Zn": 3.15, "La–Pt": 3.16}, "neighbours": {"La": "12 Pt at 3.16 Å and 4 Zn at 3.30 Å", "Pt": "6 Pt (3 at 2.67 and 3 at 2.71 Å), 3 Zn at 3.15 Å and 3 La at 3.16 Å [icosahedron]", "Zn": "12 Pt at 3.15 Å and 4 La at 3.30 Å"}, "lowest_mixture_of_other_formulas": [{"formula": "La2Pt9Zn", "space_group": "Cmmm", "share_of_atoms": 0.417, "formation_energy_eV_per_atom": -0.873, "structure_is_by_analogy": true}, {"formula": "La7Pt16", "space_group": "I-42m", "share_of_atoms": 0.319, "formation_energy_eV_per_atom": -1.148, "structure_is_by_analogy": true}, {"formula": "PtZn", "space_group": "P4/mmm", "share_of_atoms": 0.264, "formation_energy_eV_per_atom": -0.632, "structure_is_from": "the Materials Project"}], "energy_above_that_mixture_meV_per_atom": 65}, "structure": {"cell": {"a": 7.614}, "sites": [["La", "4a", 0, 0, 0], ["Pt", "16e", 0.6241, 0.6241, 0.6241], ["Zn", "4c", 0.25, 0.25, 0.25]], "relaxed_in": "r²SCAN", "before_relaxation": {"source": "a calculated one from the Alexandria database", "space_group": "F-43m", "cell": {"a": 7.666}, "sites": [["La", "4a", 0, 0, 0], ["Pt", "16e", 0.6242, 0.6242, 0.6242], ["Zn", "4c", 0.25, 0.25, 0.25]]}}, "notes_on_the_results": {"notes": ["The crystal lies 81 meV per atom above another structure of this formula, one built by analogy with a form of LaNi₄Al, in space group Cmmm. That structure has a formation energy of −0.914 eV per atom and 18.3 Å³ per atom, and is listed with 6 atoms in its primitive cell. On its own mesh of k-points, that structure's gap is zero in r²SCAN.", "No lower state came from starting with parallel spins."]}, "run_times": {"relaxation_and_ground_state": ["The learned potential PET-MAD, first guess at the structure, which DFT may not use (6 atoms): 15 s on 4 vCPUs (AMD EPYC).", "Our DFT code, r²SCAN single point, 5 runs (6 atoms): from 6 s (7×7×7 k-mesh, spin-polarised, light settings) to 16 s (9×9×9 k-mesh) on 4 vCPUs, summing to 46 s.", "Our DFT code, r²SCAN relaxation (6 atoms, 7×7×7 k-mesh, 4 steps): 13 s on 4 vCPUs (Intel Xeon).", "Our DFT code, r²SCAN single point with band energies (6 atoms, 432 k-points, bands at 72 k-points): 12 s on 4 vCPUs (Intel Xeon).", "Our DFT code, r²SCAN single point with density of states (6 atoms, 6×6×6 k-mesh, 12×12×12 k-mesh for the density of states): 15 s on 4 vCPUs (Intel Xeon).", "Our DFT code, r²SCAN+SOC single point with density of states (6 atoms, 6×6×6 k-mesh, 12×12×12 k-mesh for the density of states): 15 s on 16 vCPUs (Intel Xeon).", "Together these used 11 vCPU-minutes."]}}